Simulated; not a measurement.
{"formula": "K3Cr2P3S12", "space_group": "P2_1/c", "property": "relaxed structure and ground state", "method": {"name": "r²SCANh", "program": "dft", "in_general": "The crystal is relaxed with density functional theory in a plane-wave PAW code, using r²SCANh, a hybrid of r²SCAN with a tenth of exact exchange, with spin. DFT starts from a learned potential's guess (PET-MAD or PET-OMat) where that lies near the starting structure, and from the starting structure too where the guess goes far. A few collinear magnetic orders are tried wherever a moment survives, and the relaxation keeps the starting symmetry unless such an order lowers it. All this is at 0 K, for perfectly ordered crystals, without zero-point energy, spin–orbit coupling, a Hubbard U or long-range dispersion forces. Here r²SCAN relaxes each crystal first and searches its magnetic orders. r²SCANh then relaxes it again on a coarser k-mesh, and its energy is corrected to the usual mesh by the change that r²SCAN shows between the two. That leaves an error of about 2 meV per atom in an insulator, and up to 20 in a metal. Where both functionals give a crystal no moments and a gap of over 0.15 eV, and r²SCAN shows that the coarser mesh displaces its structure, that is corrected in the same way."}, "values": {"volume_Å3_per_atom": 27.28, "density_g_per_cm3": 2.13, "formation_energy_eV_per_atom": -0.932, "band_gap_eV": 2.98, "least_direct_gap_eV": 2.98, "magnetic_order": "antiferromagnetic", "net_spin_moment_μB_per_formula_unit": 0.0, "largest_atomic_spin_moment_μB": 2.79}, "structure": {"cell": {"a": 9.884, "b": 12.422, "c": 19.416, "beta": 113.74}, "sites": [["K", "4e", 0.2058, 0.1196, 0.2075], ["K", "4e", 0.2706, 0.0627, 0.5425], ["K", "4e", 0.3, 0.083, 0.8718], ["Cr", "4e", 0.2388, 0.7356, 0.7951], ["Cr", "4e", 0.2276, 0.7221, 0.6068], ["P", "4e", 0.0227, 0.1775, 0.3501], ["P", "4e", 0.2428, 0.7377, 0.4524], ["P", "4e", 0.4853, 0.6362, 0.7524], ["S", "4e", 0.066, 0.6652, 0.6713], ["S", "4e", 0.0597, 0.6266, 0.0746], ["S", "4e", 0.0834, 0.6084, 0.2532], ["S", "4e", 0.1157, 0.6616, 0.8689], ["S", "4e", 0.1183, 0.6342, 0.4844], ["S", "4e", 0.24, 0.1705, 0.3868], ["S", "4e", 0.2966, 0.1322, 0.7063], ["S", "4e", 0.3789, 0.6678, 0.409], ["S", "4e", 0.3851, 0.5658, 0.6485], ["S", "4e", 0.3705, 0.6878, 0.0509], ["S", "4e", 0.3947, 0.7078, 0.2305], ["S", "4e", 0.396, 0.5776, 0.8233]], "relaxed_in": "r²SCANh", "starting_structure": "a measured one from the Crystallography Open Database", "before_relaxation": {"space_group": "P2_1/c", "cell": {"a": 9.733, "b": 12.061, "c": 19.311, "beta": 112.65}, "sites": [["K", "4e", 0.2, 0.1284, 0.203], ["K", "4e", 0.279, 0.0841, 0.551], ["K", "4e", 0.29, 0.1001, 0.886], ["Cr", "4e", 0.218, 0.7272, 0.781], ["Cr", "4e", 0.2227, 0.7207, 0.6046], ["P", "4e", 0.027, 0.1618, 0.354], ["P", "4e", 0.244, 0.7408, 0.462], ["P", "4e", 0.487, 0.6349, 0.746], ["S", "4e", 0.064, 0.6675, 0.665], ["S", "4e", 0.071, 0.628, 0.067], ["S", "4e", 0.091, 0.607, 0.253], ["S", "4e", 0.103, 0.668, 0.876], ["S", "4e", 0.115, 0.609, 0.474], ["S", "4e", 0.247, 0.1703, 0.387], ["S", "4e", 0.286, 0.123, 0.722], ["S", "4e", 0.358, 0.684, 0.399], ["S", "4e", 0.381, 0.56, 0.64], ["S", "4e", 0.383, 0.679, 0.062], ["S", "4e", 0.395, 0.703, 0.233], ["S", "4e", 0.411, 0.582, 0.832]]}}, "measured": ["Measured at an unlisted temperature: a = 9.733 Å, b = 12.061 Å, c = 19.311 Å and β = 112.65° (Coste et al., Journal of Solid State Chemistry 162, 195, 2001; COD 1525826). The relaxed volume is 4.3% larger. In the measured cell, the relaxed fractional coordinates put the farthest atom 0.38 Å from its measured place. One K atom's nearest neighbours in the measured crystal include S at 2.80 Å, and in the relaxed one those two lie 3.15 Å apart."], "notes_on_the_results": {"notes": ["Relaxed K₃Cr₂P₃S₁₂: space group P2_1/c, 80 atoms in the primitive cell, 27.28 Å³ per atom, 2.13 g/cm³", "Neighbours: K1 has 8 S at 3.21 to 3.82 Å [1 more S at 3.99 Å]. K2 has 6 S at 3.20 to 3.36 Å. K3 has 6 S at 3.16 to 3.52 Å [1 more S at 4.13 Å]. Cr1 and Cr2 have 6 S at 2.38 to 2.49 Å [CrS₆ octahedron, angles 81 to 104°]. P1, P2 and P3 have 4 S at 1.97 to 2.11 Å. S1 has 1 P at 2.11 Å, 2 Cr at 2.48 and 2.49 Å and 2 K at 3.52 and 3.76 Å. S2, S3, S9 and S12 have 1 P at 2.04 to 2.05 Å, 1 Cr at 2.40 to 2.42 Å (P–S–Cr 88 to 90°) and 2 K at 3.24 to 3.40 Å. S4 has 1 P at 2.03 Å and 1 Cr at 2.40 Å (P–S–Cr 87°). S5 has 1 P at 2.04 Å, 1 Cr at 2.44 Å (P–S–Cr 86°) and 1 K at 3.82 Å. S6 and S7 have 1 P at 1.97 Å and 3 K at 3.16 to 3.42 Å. S8 and S10 have 1 P at 2.04 to 2.05 Å, 1 Cr at 2.38 to 2.41 Å (P–S–Cr 86 to 88°) and 1 K at 3.22 to 3.25 Å. S11 has 1 P at 2.10 Å, 2 Cr at 2.45 and 2.46 Å and 1 K at 3.80 Å. The shortest Cr–Cr distance is 3.62 Å and K–P 3.82 Å.", "DFT ends in this structure both from the starting structure and from a learned potential's guess. Those two relaxations were in r²SCAN, from whose result r²SCANh went on.", "Formation energy: −0.932 eV per atom, from bcc K (space group Im-3m), antiferromagnetic bcc Cr (space group Im-3m), black P (space group Cmce; measured enthalpies usually start from red P or else from white P, which lies higher) and orthorhombic S₈ (space group Fddd).", "Magnetism: antiferromagnetic, with no net moment. Spins are parallel out to 3.62 Å, and opposed in all of the Cr1–Cr2 pairs at 6.12 Å and in all of the Cr2–Cr2 pairs at 7.27 Å. The moments within atomic spheres, whose radii are about 0.4 of each atom's shortest bond and so grow with it, are Cr1 ±2.79, Cr2 ±2.78, S1 ±0.04, S11 ±0.05 μB. r²SCAN searched the magnetic orders from 34 collinear starts, and its best with opposed spins was then relaxed in r²SCANh, as were parallel spins. In r²SCANh it lies 2.0 meV per Cr below them. In r²SCAN itself, the best order with opposed spins lies 2.9 meV per Cr below parallel spins.", "r²SCAN had relaxed the crystal to 27.28 Å³ per atom.", "Band gap (r²SCANh): 2.98 eV, direct, at Γ. On this structure r²SCAN's gap is 2.19 eV, from the zone-boundary point k = (0.5, 0, 0) to Γ, and its least direct gap is 2.20 eV. Here k is in the reciprocal axes of the conventional cell."]}, "run_times": {"this_calculation": ["The learned potential PET-OMat, first guess at the structure, which DFT may not use (80 atoms): 22 s on 4 vCPUs (AMD EPYC).", "r²SCAN single point, 43 runs (80 atoms): from 15 s (4 k-points, light settings) to 2.4 min (24 k-points, spin-polarised) on 16 vCPUs, summing to 31 min.", "r²SCAN relaxation, 2 runs (80 atoms, spin-polarised): 2.2 min (4 k-points, 6 steps) and 2.8 min (6 k-points, 7 steps) on 16 vCPUs (Intel Xeon).", "r²SCANh single point, 2 runs (80 atoms, 2 k-points, spin-polarised): 61 to 66 s each on 32 vCPUs (AMD EPYC).", "PBEsol+U single point, 2 runs (80 atoms, 2 k-points, spin-polarised): 20 to 22 s each on 16 vCPUs.", "r²SCANh single point, 2 runs (80 atoms, 2 k-points, spin-polarised): 11 to 20 min each on 32 vCPUs.", "r²SCANh relaxation, 2 runs (80 atoms, 2 k-points, spin-polarised): 3.5 min (6 steps) and 3.8 min (5 steps) on 32 vCPUs (AMD EPYC).", "r²SCAN single point with band energies, 2 runs (80 atoms, 24 k-points, spin-polarised): 4.6 min (bands at 28 k-points) and 6.1 min (bands at 36 k-points) on 16 vCPUs (AMD EPYC).", "r²SCANh single point with band energies (80 atoms, 4 k-points, bands at 1 k-point, spin-polarised): 10 min on 32 vCPUs (Intel Xeon).", "Together these used 40 vCPU-hours."]}}